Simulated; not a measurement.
{"formula": "Ba3NpHf2O9", "space_group": "P-3m1", "property": "band gap", "method": {"name": "HSE06, without phonons or spin–orbit coupling", "program": "dft", "known_error": "We have no test on such magnets, and in our tests on four magnetic dioxides of actinides HSE06 missed the measured gap by 0.3 eV on average."}, "notes": ["Whether the gap is direct is judged in the zone of the magnetic cell, which is twice as large as the crystal's primitive cell and folds its bands.", "Spin–orbit coupling, which is left out, splits a partly filled f shell, and may change this gap markedly.", "The remaining notes are on the crystal's structure and ground state.", "A partly filled 5f shell has several states in r²SCAN, and a calculation can end in one that is up to 0.1 eV per atom above the lowest, with another gap and another ranking of the magnetic orders.", "The ground state's moments on neptunium are the spins alone, without the orbital moments that spin–orbit coupling brings. The real moments on neptunium, and their order, may be quite different, or they may vanish.", "r²SCAN puts the filled 5f levels of neptunium too high and the empty ones too low, so the real gap may be much wider than r²SCAN's, as it was by 1.5 to 2 eV in our tests of three dioxides.", "r²SCAN can choose the wrong magnetic order, or give one to a crystal that really has none."], "caution": "The crystal's structure or ground state is in some doubt; see the notes after the results.", "values": {"band_gap_eV": 3.71, "gap_type": "indirect, but nearly direct", "least_direct_gap_eV": 3.73, "band_gap_with_spin_orbit_eV": null}, "structure": {"cell": {"a": 6.02, "c": 7.398}, "sites": [["Ba", "1a", 0, 0, 0], ["Ba", "2d", "1/3", "2/3", 0.328], ["Np", "1b", 0, 0, 0.5], ["Hf", "2d", "1/3", "2/3", 0.8401], ["O", "3e", 0.5, 0, 0], ["O", "6i", 0.1721, 0.8279, 0.6761]], "relaxed_in": "r²SCAN", "starting_structure": "a calculated one from the Alexandria database"}, "ground_state": {"method": "r²SCAN", "program": "dft", "energy_above_hull_meV_per_atom": 19, "band_gap_eV": 1.72, "band_gap_with_spin_orbit_eV": 1.64, "magnetic_order": "antiferromagnetic", "kind_of_order_is_decided_in_this_method": false}, "notes_on_the_results": {"notes": ["HSE06 with spin–orbit coupling isn't set up here for magnets. The change that the coupling makes in r²SCAN would leave a gap of 3.63 eV, but what it does to this partly filled shell there needn't hold in HSE06.", "The remaining notes are on the crystal's structure and ground state.", "The magnetic order is undecided, since the states that were compared may fill their orbitals differently.", "A run with spin–orbit coupling can settle in several states, so it was started both afresh and from the saved density of a run without the coupling. The start from the density gives the values with the coupling, since it ended 133 meV per Np atom below the fresh start, which had a gap of 1.45 eV. These starts can't rule out a still lower state. Each run that read the density was on the DFT code, and its time includes a repeat of the run that saved it."]}, "run_times": {"this_property": ["HSE06 single point with band energies, 2 runs (30 atoms, 18 k-points, bands at 7 k-points, spin-polarised): 24 to 43 min each on 16 vCPUs (Intel Xeon).", "PBEsol+U single point, 2 runs (30 atoms, 8 k-points, spin-polarised): 35 to 81 s each on 4 vCPUs (Intel Xeon).", "PBEsol+U single point (30 atoms, 8 k-points, spin-polarised): 2.4 min on 16 vCPUs (Intel Xeon).", "PBEsol+U search for the lowest filling of the orbitals (30 atoms, 8 k-points, spin-polarised, light settings): 12 min on 4 vCPUs (Intel Xeon).", "Together these used 19 vCPU-hours."]}}